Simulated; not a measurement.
{"material": "amorphous Sb₃₅Ge₇Se₅₈", "family": "selector and phase-change alloys", "design": {"base": "Se", "second": "Ge", "second_percent": 7, "third": "Sb", "third_percent": 35, "fourth": null, "fourth_percent": 0}, "nominal_atomic_percent": {"Ge": 7.0, "Sb": 35.0, "Se": 58.0}, "method": "One cell of this glass, which learned potentials quenched from the melt and DFT then relaxed. One cell's values scatter about the glass's. The melts were cooled under a load, which was chosen to bring six trial glasses near their measured densities. So fast a quench leaves more disorder than a real glass has, and the composition may really crystallise or unmix. VASP then calculated the cells in r²SCAN+rVV10 at one k-point, without spin. A cell counts as relaxed if no force is over 0.15 eV/Å. A learned potential proposes how the ions follow a strain or a field, and directions in which it slides are pinned. That can leave one cell's modulus a fifth too high. The moduli are Voigt's averages, an upper bound. Neighbours are counted within 0.4 Å of the sum of their covalent radii but not across four-membered rings, and their means are over the atoms. The mean bond length averages each kind of bond's median. The formation energy is from the elements' crystals and molecules, whose runs had their own cutoff and k-meshes, with no correction. The electrons' responses are plain r²SCAN's. The spectrum is of independent electrons on a finer mesh, with the empty bands raised by HSE06's shift. Tauc's line is fitted where α is 100,000 to 400,000 per cm. The index is at 1550 nm, from that spectrum alone. The index leaves out the defects' absorption, below the Tauc gap or under 0.25 eV in r²SCAN. A nearly gapless cell's index can be a fifth from the others'.", "check_against_measurements": {"summary": "Against measurements on chalcogenide films and glasses, this method's mean error, and its root-mean-square error in a change, were: density 3% low and 4% (32 cases, and 1 with no value); Young's modulus 14% low and 20% (32 cases); index 7% high and 11% (18 cases); dielectric constant κ 4% high and 24% (8 cases, and 2 with no value); Tauc gap 22% low and 29% (27 cases). Over amorphous materials of all sorts, they were 1% high and 2% for 50 bond lengths, and 1% high and 13% for 53 coordination numbers. Between like materials the Tauc gap did no better than predicting no change. There were too few cases to judge dielectric constant κ. No formation energy or thermal conductivity was compared.", "properties": {"density": {"bar": "met", "least_change_taken_as_resolved": "10%"}, "Young's modulus": {"bar": "missed, with an error in a change of 20%, against a bar of 13% and 44% for predicting no change", "least_change_taken_as_resolved": "22%"}, "refractive index": {"bar": "missed, with an error in a change of 11%, against a bar of 3.5% and 22% for predicting no change", "least_change_taken_as_resolved": "13%"}, "mean bond length": {"bar": "missed, with an error in a change of 2.7% among films, against a bar of 2% and 22% for predicting no change", "least_change_taken_as_resolved": "4%"}, "mean coordination number": {"bar": "missed, with an error in a change of 13% (15% among films), against a bar of 10% and 69% for predicting no change", "least_change_taken_as_resolved": "17%"}}, "failed": {"Tauc gap, between like materials": "an error in a change of 29%, against a bar of 9% and 24% for predicting no change"}}, "atoms_in_the_cell": {"Ge": 7, "Sb": 36, "Se": 59}, "density_g_per_cm3": 5.075, "youngs_modulus_gpa": 16.107, "mean_coordination": 2.627, "mean_bond_length_angstrom": 2.607, "formation_energy_ev_per_atom": -0.179, "static_dielectric_constant": 25.976, "refractive_index": 3.222, "tauc_gap_ev": 1.302, "bulk_modulus_gpa": 15.648, "shear_modulus_gpa": 6.062, "electronic_dielectric_constant": 9.835, "hse06_gap_between_levels_at_gamma_ev": 1.225, "failures": [], "structure_from_the_learned_potential": {"cubic_cell_side_angstrom": 14.546, "positions_angstrom": {"Ge": [[4.008, 13.303, 13.369], [10.311, 14.183, 0.695], [1.19, 14.371, 0.659], [8.3, 2.246, 1.804], [13.63, 0.87, 14.263], [13.216, 6.075, 7.196], [7.456, 12.21, 6.014]], "Sb": [[4.691, 4.732, 10.715], [5.584, 8.023, 12.412], [3.924, 6.382, 4.322], [5.067, 2.646, 3.336], [4.956, 11.915, 2.966], [3.126, 10.025, 9.472], [8.862, 2.115, 10.814], [11.657, 3.764, 0.296], [7.523, 8.287, 5.587], [10.519, 10.324, 7.418], [5.327, 13.797, 6.434], [13.209, 13.246, 9.616], [5.419, 0.242, 10.257], [13.056, 12.414, 2.239], [9.825, 7.05, 12.564], [3.622, 9.015, 0.549], [7.857, 1.704, 7.158], [11.458, 1.707, 4.226], [12.427, 7.909, 13.763], [10.553, 10.76, 11.313], [0.055, 12.66, 6.079], [9.962, 13.807, 3.587], [14.232, 8.966, 10.481], [5.175, 6.97, 8.248], [10.137, 5.017, 6.224], [12.492, 3.85, 10.665], [2.545, 2.313, 12.737], [13.905, 9.054, 3.733], [2.3, 0.538, 7.979], [7.358, 13.661, 13.014], [1.635, 8.679, 6.431], [11.441, 7.461, 3.113], [6.714, 4.129, 5.235], [2.993, 5.5, 14.42], [8.145, 8.254, 1.182], [14.061, 2.679, 7.45]], "Se": [[0.592, 1.662, 9.632], [11.246, 5.627, 8.523], [4.925, 12.718, 8.76], [9.151, 1.606, 14.23], [6.434, 3.58, 1.34], [7.914, 10.559, 7.703], [7.371, 11.252, 3.797], [12.99, 6.021, 1.004], [3.689, 12.223, 5.207], [4.474, 4.805, 6.399], [2.702, 14.443, 11.67], [0.551, 13.921, 2.925], [10.244, 8.154, 5.68], [4.389, 1.991, 8.629], [2.971, 6.324, 11.88], [1.518, 7.509, 0.709], [1.429, 6.562, 4.988], [8.013, 0.048, 9.28], [13.079, 2.014, 1.748], [12.072, 13.834, 13.529], [7.728, 6.836, 7.712], [5.107, 6.807, 0.726], [8.968, 5.981, 0.255], [0.464, 5.01, 8.264], [1.838, 9.95, 11.714], [12.645, 11.294, 4.691], [10.372, 2.314, 6.682], [1.572, 2.015, 5.99], [14.141, 10.279, 1.342], [4.627, 8.683, 6.392], [3.747, 9.609, 3.059], [11.33, 1.575, 10.098], [5.592, 9.195, 9.968], [12.891, 14.263, 7.11], [5.532, 0.091, 0.039], [9.959, 3.521, 3.026], [12.598, 4.96, 5.162], [9.376, 13.569, 6.216], [7.863, 9.27, 13.316], [6.855, 5.973, 11.464], [2.667, 1.671, 0.736], [7.642, 0.384, 3.106], [7.912, 3.674, 8.951], [2.086, 7.675, 8.82], [13.461, 8.392, 6.833], [7.253, 6.24, 3.831], [13.702, 3.042, 13.102], [13.778, 6.753, 11.831], [0.037, 11.369, 8.336], [5.483, 11.801, 12.34], [13.076, 10.879, 11.958], [10.696, 12.599, 9.451], [3.073, 4.264, 2.968], [2.308, 12.298, 0.115], [10.497, 9.364, 1.567], [8.892, 12.298, 0.004], [5.051, 2.946, 12.615], [10.687, 8.832, 9.58], [10.396, 4.439, 12.05]]}}, "structure_relaxed_by_dft": {"cubic_cell_side_angstrom": 14.62, "positions_angstrom": {"Ge": [[4.076, 13.153, 13.859], [10.221, 14.256, 0.822], [1.092, 13.944, 0.639], [8.337, 2.286, 1.918], [13.803, 1.076, 14.403], [13.254, 6.207, 7.443], [7.802, 12.273, 5.985]], "Sb": [[4.351, 4.639, 10.931], [5.736, 8.073, 12.353], [4.002, 6.277, 4.479], [5.056, 2.51, 3.501], [5.589, 11.788, 2.48], [3.155, 10.102, 9.701], [8.519, 1.867, 10.835], [11.577, 4.036, 0.177], [7.8, 8.489, 5.426], [10.671, 10.673, 7.578], [5.691, 13.905, 6.135], [13.402, 13.449, 9.32], [5.212, 14.422, 10.004], [12.722, 12.204, 2.098], [9.578, 7.16, 12.461], [3.858, 8.846, 0.613], [7.738, 1.96, 6.981], [11.64, 1.996, 4.079], [12.113, 8.198, 13.695], [10.793, 11.085, 11.412], [0.143, 12.631, 5.744], [10.263, 14.052, 3.653], [14.333, 9.245, 10.59], [5.285, 7.028, 8.28], [10.26, 5.163, 6.162], [12.06, 3.674, 10.717], [2.369, 1.961, 13.134], [13.987, 9.035, 3.647], [2.284, 0.638, 7.663], [7.374, 13.676, 13.205], [1.787, 8.732, 6.565], [11.435, 7.528, 3.162], [6.713, 4.126, 5.298], [2.883, 5.408, 0.045], [8.043, 8.238, 1.374], [14.114, 2.814, 7.62]], "Se": [[0.757, 1.552, 9.591], [11.134, 5.847, 8.53], [4.707, 12.615, 8.181], [9.182, 1.611, 14.411], [6.411, 3.517, 1.488], [8.047, 10.667, 7.759], [7.951, 11.306, 3.816], [12.887, 6.332, 0.768], [4.146, 12.944, 4.319], [4.527, 4.742, 6.58], [2.408, 14.064, 12.358], [14.402, 14.008, 2.92], [10.419, 8.391, 5.667], [4.472, 1.83, 8.487], [2.697, 6.212, 12.137], [1.659, 7.51, 1.046], [1.549, 6.552, 5.209], [7.758, 14.32, 9.453], [13.174, 2.517, 1.715], [12.154, 13.858, 14.037], [7.771, 6.869, 7.534], [5.162, 6.517, 0.613], [8.847, 6.097, 0.14], [0.343, 5.08, 8.612], [1.946, 9.987, 11.967], [12.74, 11.143, 4.728], [10.325, 2.48, 6.562], [1.481, 2.44, 5.984], [14.304, 10.288, 1.343], [4.617, 8.715, 6.434], [4.662, 9.388, 3.021], [11.012, 1.354, 10.142], [5.666, 9.326, 9.998], [13.133, 14.36, 6.78], [5.57, 0.116, 0.165], [9.95, 3.707, 3.016], [12.815, 5.073, 5.361], [9.714, 13.602, 6.352], [7.985, 9.307, 12.938], [6.676, 5.86, 11.364], [2.558, 1.329, 1.014], [7.863, 0.42, 3.318], [7.772, 3.583, 9.011], [2.118, 7.783, 8.984], [13.655, 8.463, 7.057], [7.95, 6.674, 3.478], [13.455, 3.249, 13.051], [13.578, 7.075, 11.826], [0.108, 11.517, 8.199], [5.566, 11.796, 12.621], [13.329, 11.276, 11.988], [10.775, 12.788, 9.391], [3.086, 4.144, 3.157], [2.951, 12.026, 0.969], [10.444, 9.39, 1.675], [8.843, 12.326, 0.207], [4.845, 2.792, 12.732], [10.937, 9.098, 9.741], [10.008, 4.287, 12.041]]}}, "run_times": ["melt and quench on a learned NEP in LAMMPS, and an anneal on PET-MAD-S 1.6, 6 runs (98 to 102 atoms): 696 to 1,176 s each on 4 vCPUs (AMD EPYC, Intel Xeon).", "r²SCAN+rVV10 relaxation in VASP, 6 runs (98 to 102 atoms): 946 to 1,990 s each on 16 vCPUs (AMD EPYC, Intel Xeon).", "r²SCAN response to a field in VASP, 4 runs (98 to 102 atoms): 1,075 to 3,259 s each on 16 vCPUs (AMD EPYC, Intel Xeon).", "r²SCAN+rVV10 force constants in VASP, 4 runs (98 to 102 atoms): 559 to 883 s each on 16 vCPUs (AMD EPYC, Intel Xeon).", "r²SCAN+rVV10 elastic constants in VASP, 6 runs (98 to 102 atoms): 894 to 1,568 s each on 16 vCPUs (AMD EPYC, Intel Xeon).", "HSE06 levels in VASP, 4 runs (98 to 102 atoms): 146 to 250 s each on 16 vCPUs (AMD EPYC, Intel Xeon).", "r²SCAN optical spectrum in VASP, 4 runs (98 to 102 atoms): 421 to 579 s each on 16 vCPUs (AMD EPYC, Intel Xeon)."]}